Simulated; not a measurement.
{"property": "binding energies and charge levels of a defect pair", "host": "cuprite Cu₂O", "formula": "Cu2O", "space_group": "Pn-3m", "defect": "Mg on a site of Cu next to Mg on a site of Cu", "symbol": "Mg_Cu–Mg_Cu", "method": "The defects' values and the gaps are calculated by DFT, and not measured. The main ones are the hybrid HSE06's, with r²SCAN's beside them where those were obtained. The program is the DFT code, a plane-wave PAW code, at 420 eV, with one mean-value k-point in each supercell. In every functional the cell is held at r²SCAN's lattice, and the host's sites and the distances between them are r²SCAN's. At each charge r²SCAN relaxed many starts in the small cell (sites, bonds made or broken, spins and random moves), and the best of those in the main cell. HSE06 then relaxed the best few at the charges that might be stable, with further starts where a carrier might settle on one atom. Charged cells have Kumagai and Oba's correction (Phys. Rev. B 89, 195205), by our own code, with the static permittivity. Band edges are the perfect crystal's in the same functional, a hybrid's from a coarse mesh plus r²SCAN's change to a fine one, and they aren't shifted to the measured gap. As a check of the size, r²SCAN's lowest structures were relaxed again in the large cell. There is no spin–orbit coupling, dispersion term or vibrational energy. Each run's spin is collinear and fixed. Open shells with no net spin were tried only on dangling bonds in a covalent crystal, or where some moments had turned over by themselves. Holes on separate anions were mostly tried only with parallel spins, so their net spin is undecided.", "known_error": "Against 60 measured levels of pairs, most of them in Si and none a deep one in an oxide, this method's HSE06 missed by 0.09 eV on average and by at most 0.42, so close levels or spins may be in the wrong order, and 14 of the 60 came out metastable or at or beyond a band's edge. Against 18 measured binding energies HSE06 missed by 0.21 eV on average and by at most 0.74, nearly always binding too strongly. Other functionals' values weren't checked against measurements. Levels in wide-gap oxides and nitrides are probably less sure, since they move with the share of exact exchange. The large cell moved about 95% of r²SCAN's levels and bindings by 0.09 eV or less, though it tends to move a layered host's further. Searching 61 defects again, with three times the random moves, found a lower state in HSE06 for 5 of them, by 0.2 to 0.5 eV, and at 7 of 183 stable charges.", "definitions": "The two parts are nearest neighbours of their kinds of site, and an interstitial lies beside its partner or on an atom beside it. A binding energy is the separate parts' energy less the pair's, so it's positive where they attract. At a fixed charge the parts share it in the cheapest way that their counted states allow, which may leave a hole (h⁺) or an electron (e⁻) to the crystal. At a given Fermi level each has its own stable charge, and electrons come and go at that level. A neutral defect is the lowest of its neutral state and its charged ones with their carriers given to the crystal, at the band's edge or self-trapped. Each charge has the lowest sites, shape and spin that were found for it, so a level may join states on unlike sites. Levels are thermodynamic. Stable charges, structures and unlabelled values are HSE06's. A level at or just beyond an edge is of a localised state, and may lie inside the real gap, above all where HSE06's is too narrow. Another functional's values are for the same charges, from its own valence band, and may lie outside its own gap. They're left out where no such state was obtained in it, or its lowest isn't counted. A state isn't counted if a carrier has over 30% of its weight spread on the far half of the atoms, so shallow, hydrogen-like levels are missing, and such a donor or acceptor shows as charged across the gap. Nor is one in which the host breaks down at an extreme charge, by joining its anions with more holes than the parts bring or by further atoms leaving their sites, though most that have a milder charge's shape do count, as do most pairs with v_O at +2. Such states weren't searched in full. A state's energy is its cell's less the perfect cell's, with its electrons exchanged at the valence band's top and no reservoir for its atoms. Its nearest atoms are in Å from its middle. An atom's moment is the spin in its share of the cell, which can be a neighbour's dangling bond's. A small v is a vacancy.", "notes_with_values_in_HSE06_unless_they_name_another_method": ["Some of these results are doubtful; see the notes after them."], "band_gap_eV": {"HSE06": 2.03, "r2SCAN": 0.79}, "binding_energies": {"at_fixed_charge": [{"reaction": "Mg_Cu(+1) + Mg_Cu(+1) → Mg_Cu–Mg_Cu(+2)", "binding_eV": {"HSE06": 0.14, "r2SCAN": 0.03, "r2SCAN_in_the_large_cell": 0.04}}, {"reaction": "Mg_Cu(0) + Mg_Cu(0) → Mg_Cu–Mg_Cu(0)", "binding_eV": {"HSE06": 1.86, "r2SCAN": 1.57, "r2SCAN_in_the_large_cell": 1.48}}], "by_fermi_level_in_HSE06": [{"fermi_level": "the valence band's top", "reaction": "Mg_Cu(+1) + Mg_Cu(+1) → Mg_Cu–Mg_Cu(+2)", "binding_eV": {"HSE06": 0.14}}, {"fermi_level": "mid-gap", "reaction": "Mg_Cu(+1) + Mg_Cu(+1) + 2 e⁻ → Mg_Cu–Mg_Cu(0)", "binding_eV": {"HSE06": 0.76}}, {"fermi_level": "the conduction band's bottom", "reaction": "Mg_Cu(-1) + Mg_Cu(-1) → Mg_Cu–Mg_Cu(0) + 2 e⁻", "binding_eV": {"HSE06": 1.45}}], "between_neutral_defects_in_HSE06": {"binding_eV": {"HSE06": 1.86}, "with_their_carriers_in_the_crystal": []}}, "stable_charges_in_HSE06": [2, 0], "charge_transition_levels": [{"transition": "(+2/0)", "above_valence_band_eV": {"HSE06": 0.71, "r2SCAN": -0.17, "r2SCAN_in_the_large_cell": -0.1}, "below_conduction_band_in_HSE06_eV": 1.32}], "levels_of_metastable_charges_between": [{"transition": "(+2/+1)", "above_valence_band_eV": {"HSE06": 0.75, "r2SCAN": -0.4, "r2SCAN_in_the_large_cell": -0.35}, "below_conduction_band_in_HSE06_eV": 1.28}, {"transition": "(+1/0)", "above_valence_band_eV": {"HSE06": 0.66, "r2SCAN": 0.06, "r2SCAN_in_the_large_cell": 0.16}, "below_conduction_band_in_HSE06_eV": 1.37}], "parts_alone": {"Mg_Cu": {"stable_charges_in_HSE06": [1, 0, -1], "charge_transition_levels": [{"transition": "(+1/0)", "above_valence_band_eV": {"HSE06": 1.57, "r2SCAN": 0.6, "r2SCAN_in_the_large_cell": 0.62}, "below_conduction_band_in_HSE06_eV": 0.46}, {"transition": "(0/-1)", "above_valence_band_eV": {"HSE06": 1.83, "r2SCAN": 0.83, "r2SCAN_in_the_large_cell": 0.82}, "below_conduction_band_in_HSE06_eV": 0.2}]}}, "states": [{"method": "HSE06", "charge": 2, "stable_for_fermi_levels_eV": [0.0, 0.71], "net_spin_μB": 0, "structure": "One Mg lies between the sites, with 4 O at 1.94 to 2.16 Å. One Mg lies between the sites, with 4 O at 2.01 to 2.05 Å. A 2-fold site of Cu is empty, 1.34 Å from the Mg and 4.31 Å from the Mg. A 2-fold site of Cu is empty, 1.67 Å from the Mg and 1.31 Å from the Mg. The two empty sites are 3.00 Å apart. Those two atoms are 2.98 Å apart. Of the host's other atoms, these have drawn together: Cu–Cu from 3.00 to 2.52 Å, Cu–Cu from 3.00 to 2.51 Å and Cu–Cu from 3.00 to 2.32 Å.", "energy_eV": {"HSE06": 9395.183}, "of_which_Kumagai_Oba_correction_eV": 0.654, "nearest_atoms": ["Mg -0.57 -0.60 -0.03", "Mg 1.52 1.53 0.02", "O 1.33 -0.26 0.92", "O -0.26 1.33 -0.92", "O -2.24 -0.41 0.95", "O -0.44 -2.30 -0.98", "O 1.54 3.34 0.95", "O 3.33 1.62 -0.93", "Cu 3.32 3.48 -0.04"], "next_state_found": {"method": "HSE06", "higher_by_eV": {"HSE06": 0.33}, "net_spin_μB": 0, "structure": "One Mg lies between the sites, with 4 O at 1.97 to 2.15 Å. One Mg lies between the sites, with 4 O at 1.96 to 2.14 Å. A 2-fold site of Cu is empty, 3.79 Å from the Mg and 1.18 Å from the Mg. A 2-fold site of Cu is empty, 1.20 Å from the Mg and 2.40 Å from the Mg. The two empty sites are 3.00 Å apart. Those two atoms are 3.44 Å apart. Of the host's other atoms, these have drawn together: Cu–Cu from 3.00 to 2.50 Å, Cu–Cu from 3.00 to 2.35 Å and Cu–Cu from 3.00 to 2.37 Å."}}, {"method": "HSE06", "charge": 1, "stable_for_fermi_levels_eV": null, "net_spin_μB": 1, "structure": "One Cu lies between the sites, with 1 O at 1.89 Å and 3 Cu at 2.40 to 2.54 Å. One O lies between the sites, with 2 Cu at 1.89 to 1.98 Å and 2 Mg at 1.93 to 1.95 Å. One Mg lies 0.76 Å from a 2-fold site of Cu, with 3 O at 1.92 to 1.93 Å. One Mg lies between the sites, with 4 O at 1.95 to 2.07 Å. A 2-fold site of Cu is empty, 1.31 Å from the Cu, 1.28 Å from the O and 2.33 Å from the Mg. A 4-fold site of O is empty, 1.36 Å from the Cu, 1.36 Å from the O and 2.82 Å from the Mg. A 2-fold site of Cu is empty, 3.80 Å from the Cu, 2.91 Å from the O and 4.51 Å from the Mg. Of the host's other atoms, these have drawn together: Cu–Cu from 3.00 to 2.46 Å and Cu–Cu from 3.00 to 2.46 Å. Its largest moments, in μB, are 0.15 on Cu, 0.13 on O and 0.11 on Cu.", "energy_eV": {"HSE06": 9395.933}, "of_which_Kumagai_Oba_correction_eV": 0.092}, {"method": "HSE06", "charge": 0, "stable_for_fermi_levels_eV": [0.71, 2.03], "net_spin_μB": 0, "structure": "One Cu lies between the sites, with 1 O at 1.93 Å and 3 Cu at 2.35 to 2.48 Å. One O lies between the sites, with 2 Mg at 1.89 to 1.91 Å and 3 Cu at 1.93 to 2.42 Å. One Mg lies 0.70 Å from a 2-fold site of Cu, with 3 O at 1.89 to 1.92 Å. One Mg lies between the sites, with 4 O at 1.91 to 2.07 Å. A 2-fold site of Cu is empty, 1.27 Å from the Cu, 1.26 Å from the O and 2.40 Å from the Mg. A 4-fold site of O is empty, 1.21 Å from the Cu, 1.62 Å from the O and 2.86 Å from the Mg. A 2-fold site of Cu is empty, 3.73 Å from the Cu, 2.84 Å from the O and 4.57 Å from the Mg. Of the host's other atoms, these have drawn together: Cu–Cu from 3.00 to 2.45 Å and Cu–Cu from 3.00 to 2.43 Å.", "energy_eV": {"HSE06": 9396.595}, "of_which_Kumagai_Oba_correction_eV": 0, "nearest_atoms": ["Cu 0.56 0.06 1.46", "O -0.59 0.23 -0.08", "Mg -1.33 1.93 0.24", "Mg 0.64 -0.50 -1.34", "Cu -1.42 -1.50 0.85", "O 1.48 -2.23 -0.85", "Cu -1.50 -0.04 2.81", "O -0.51 3.39 1.19", "O -2.84 1.66 -0.91", "O -0.45 -0.45 -2.96", "O 1.76 1.24 -1.20", "Cu 0.14 -1.83 2.80", "Cu -1.82 0.58 -2.13", "Cu 2.76 0.48 2.51"], "next_state_found": {"method": "HSE06", "higher_by_eV": {"HSE06": 0.08}, "net_spin_μB": 0, "structure": "One Cu lies between the sites, with 1 O at 1.91 Å and 4 Cu at 2.35 to 2.52 Å. One O lies between the sites, with 2 Mg at 1.89 to 1.92 Å and 2 Cu at 1.91 to 2.08 Å. One Mg lies between the sites, with 4 O at 1.92 to 2.11 Å. One Mg lies 0.92 Å from a 2-fold site of Cu, with 4 O at 1.89 to 2.19 Å. A 2-fold site of Cu is empty, 1.27 Å from the Cu, 1.28 Å from the O and 1.85 Å from the Mg. A 4-fold site of O is empty, 1.21 Å from the Cu, 1.55 Å from the O and 2.83 Å from the Mg. A 2-fold site of Cu is empty, 3.64 Å from the Cu, 2.89 Å from the O and 1.26 Å from the Mg. Of the host's other atoms, these have drawn together: Cu–Cu from 3.00 to 2.43 Å, Cu–Cu from 3.00 to 2.52 Å and Cu–Cu from 3.00 to 2.45 Å."}}, {"method": "HSE06", "charge": -1, "stable_for_fermi_levels_eV": null, "net_spin_μB": 1, "structure": "One Cu lies between the sites, with 1 O at 1.94 Å and 4 Cu at 2.37 to 2.57 Å. One O lies between the sites, with 2 Mg at 1.90 Å and 3 Cu at 1.94 to 2.40 Å. One Mg lies 0.81 Å from a 2-fold site of Cu, with 3 O at 1.90 to 1.92 Å. One Mg lies between the sites, with 4 O at 1.90 to 2.06 Å. A 2-fold site of Cu is empty, 1.33 Å from the Cu, 1.29 Å from the O and 2.31 Å from the Mg. A 4-fold site of O is empty, 1.22 Å from the Cu, 1.53 Å from the O and 2.72 Å from the Mg. A 2-fold site of Cu is empty, 3.81 Å from the Cu, 2.79 Å from the O and 4.53 Å from the Mg. Of the host's other atoms, these have drawn together: Cu–Cu from 3.00 to 2.43 Å, Cu–Cu from 3.00 to 2.50 Å and Cu–Cu from 3.00 to 2.45 Å. Its largest moments, in μB, are 0.12 on Cu.", "energy_eV": {"HSE06": 9398.725}, "of_which_Kumagai_Oba_correction_eV": 0.239}], "search": {"charges_tried": [-2, -1, 0, 1, 2], "r2SCAN_relaxations_in_the_small_cell": 366, "r2SCAN_relaxations_in_the_main_cell": 42, "HSE06_relaxations": 15}, "host_crystal": {"lattice": "relaxed in r²SCAN", "primitive_cell_Å": ["4.2457 0.0000 0.0000", "0.0000 4.2457 0.0000", "0.0000 0.0000 4.2457"], "atoms_Å": ["Cu 0.0000 0.0000 0.0000", "Cu 0.0000 2.1228 2.1228", "Cu 2.1228 2.1228 0.0000", "Cu 2.1228 0.0000 2.1228", "O 1.0614 1.0614 1.0614", "O 3.1842 3.1842 3.1842"], "static_permittivity_in_r2SCAN_xx_yy_zz": [9.2, 9.2, 9.2], "supercells": {"small": {"atoms": 72, "nearest_image_Å": 10.4}, "main": {"atoms": 120, "nearest_image_Å": 12.7, "matrix": [[-2, 1, 2], [2, -2, 1], [2, 1, 2]], "k_point": [0.23, -0.23, 0.25]}, "large": {"atoms": 240, "nearest_image_Å": 15.9}}}, "notes_on_the_results": {"notes_with_values_in_HSE06_unless_they_name_another_method": ["Mg_Cu–Mg_Cu(0) has more of the host's atoms off their sites than at +2, so its further carriers may be held by the rearranged host as much as by the defect.", "Mg_Cu(-1) has more of the host's atoms off their sites than at +1, so its further carriers may be held by the rearranged host as much as by the defect."]}, "run_times": ["search of many r²SCAN relaxations, four at a time, in the small cell, 7 runs (72 atoms): 1,555 to 2,718 s each on 16 vCPUs (AMD EPYC).", "r²SCAN relaxation, in the main cell, 43 runs: 53 to 577 s each on 8 vCPUs (AMD EPYC, Intel Xeon).", "HSE06 band edges, in the primitive cell (6 atoms): 10 s on 32 vCPUs (AMD EPYC).", "r²SCAN band edges, in the primitive cell, 2 runs (6 atoms): 4 to 7 s each on 32 vCPUs (AMD EPYC).", "HSE06 relaxation, in the main cell, 16 runs: 5 to 15 s each on one H100.", "r²SCAN relaxation, in the large cell, 5 runs: 5 to 16 s each on one H100."]}